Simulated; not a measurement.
{"formula": "Ba5Bi2O9(O2)", "space_group": "C2", "property": "surface energy and band edges", "of": {"face": "(0 0 1)", "terminations": ["half a plane of O, with Ba at 0.43 Å, O at 1.82 Å and O at 2.25 Å beneath it as cut", "half a plane of O, with Ba at 0.43 Å, O at 1.84 Å and 2 O at 2.34 Å beneath it as cut"]}, "method": {"name": "r²SCAN on a slab, with HSE06 for the band edges that are marked so", "program": "dft", "known_error": "In our tests on ten faces, ionisation energies were on average 0.4 eV off in HSE06 and 0.8 in r²SCAN, and up to 1.1 and 1.7 too low (MgO), and seven faces' affinities 0.3 and 0.4 eV off on average, and up to 0.9 and 1.2; the surface energy is untested."}, "notes": ["The band edges are the crystal's own, and leave out the face's states in the gap, which either side may hold.", "The cut leaves half of one plane on each side, and a face that ends in a whole plane can have very different values.", "The cut breaks 27.1 Ba–O (2.60 to 3.30 Å) bonds per nm², besides 6.0 Ba–O (3.40 to 3.57 Å) contacts, for the two new faces together.", "The slab's two sides differ, so its energy and stress are their means, and any pair of numbers is in the order of the terminations.", "The slab is bare and stoichiometric. A learned potential (PET-OMat) chose its cut and starting positions, from which r²SCAN relaxed it, with its middle held. A reconstruction may have been missed.", "The remaining notes are on the crystal's structure and ground state.", "The gap in r²SCAN is typically 20 to 30% too narrow, by our tests."], "structure": {"cell": {"a": 6.207, "b": 10.704, "c": 18.753, "beta": 93.01}, "sites": [["Ba", "2a", 0, 0, 0], ["Ba", "2b", 0, 0.3179, 0.5], ["Ba", "4c", 0.002, 0.6572, 0.617], ["Ba", "4c", 0.0019, 0.6565, 0.1172], ["Ba", "4c", 0.0081, 0.3168, 0.727], ["Ba", "4c", 0.0135, 0.9897, 0.2267], ["Bi", "4c", 0.0183, 0.3265, 0.9196], ["Bi", "4c", 0.0157, 0.9897, 0.4196], ["O", "2a", 0, 0.478, 0], ["O", "2b", 0, 0.8367, 0.5], ["O", "4c", 0.039, 0.1608, 0.3733], ["O", "4c", 0.0454, 0.1582, 0.8701], ["O", "4c", 0.0886, 0.7074, 0.2512], ["O", "4c", 0.1194, 0.6368, 0.7516], ["O", "4c", 0.1925, 0.4107, 0.1524], ["O", "4c", 0.206, 0.9146, 0.652], ["O", "4c", 0.2189, 0.4135, 0.6236], ["O", "4c", 0.2127, 0.9045, 0.1204], ["O", "4c", 0.2255, 0.0591, 0.5104], ["O", "4c", 0.2237, 0.2547, 0.0118]], "relaxed_in": "r²SCAN", "starting_structure": "a guess, made by putting other elements into another crystal's structure, and relaxing or resizing it with learned potentials", "slab": {"atoms": 144, "thickness_A": 37.5, "surface_cell": {"a": 6.21, "b": 10.7, "gamma": 90.0}}}, "values": {"mean_surface_energy_J_per_m2": 0.59, "ionisation_energy_eV": [3.22, 3.23], "electron_affinity_eV": [1.6, 1.61], "ionisation_energy_hse06_eV": [3.98, 3.98], "electron_affinity_hse06_eV": [1.31, 1.32], "filled_surface_states_above_valence_top_eV": 0.29, "empty_surface_states_below_conduction_bottom_eV": 0.15, "mean_tensile_surface_stress_averaged_over_directions_N_per_m": 0.7, "outer_atoms_move_out_from_slab_middle_A": [{"O": -0.22}, {"O": -0.21}]}, "ground_state": {"method": "r²SCAN", "program": "dft", "energy_above_hull_meV_per_atom": 5, "magnetic_order": "none"}, "notes_on_the_results": {"notes": ["The values leave out spin–orbit coupling, which takes the crystal's gap from 1.62 to 1.65 eV, and can move both band edges."]}, "run_times": {"this_property": ["The learned potential PET-OMat, first guess at the structure, which DFT may not use (36 atoms): 15 s on 4 vCPUs (AMD EPYC).", "The learned potential PET-OMat, screening and relaxations of candidate slabs, 5 runs: from 2.3 min (at most 128 atoms, 1 face) to 9.2 min (at most 128 atoms, 12 faces) on 16 vCPUs, summing to 24 min.", "r²SCAN single point, 27 runs: from 22 s (72 atoms, 4 k-points, cell with vacuum) to 18 min (144 atoms, 54 k-points, cell with vacuum) on 16 vCPUs, summing to 2.2 h.", "r²SCAN relaxation in a fixed cell, 5 runs (cell with vacuum): from 70 s (72 atoms, 6 k-points, 7 steps) to 10 min (144 atoms, 12 k-points, 9 steps) on 16 vCPUs (AMD EPYC), summing to 22 min.", "r²SCAN single point with band energies, 2 runs: 17 s (36 atoms, 30 k-points, bands at 1 k-point) and 6.6 min (144 atoms, 8 k-points, bands at 17 k-points, cell with vacuum) on 16 vCPUs (AMD EPYC).", "r²SCAN single point with band energies (36 atoms, 12 k-points, bands at 1 k-point): 29 s on 4 vCPUs (AMD EPYC).", "HSE06 single point (36 atoms, 30 k-points): 55 s on 32 vCPUs (AMD EPYC).", "HSE06 single point (72 atoms, 4 k-points, cell with vacuum): 2.3 min on 16 vCPUs (AMD EPYC).", "Together these used 51 vCPU-hours.", "These runs were for 7 cuts of its faces together."]}}